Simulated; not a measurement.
{"formula": "CsY5Te8", "space_group": "C2/m", "property": "orbital make-up of the electronic states", "method": {"name": "r²SCAN+rVV10, with Löwdin's projections of the states", "program": "our DFT code", "known_error": "In our tests on 61 crystals, our DFT code and VASP agreed within 0.05 eV on a centre and 1 point on a share nine times in ten, but another choice of orbitals often changes a share by 10 to 60% of itself, and typically moves a centre by 0.1 eV, or by 0.3 for an early metal's d and 0.7 for a metal's p."}, "notes": ["Our DFT code projects the states on free atoms' orbitals, made orthogonal by Löwdin's method, and our own script averages over energy, so counts and shares are approximate.", "A shell's centre is the mean energy of the middle 80% of its filled states, over all its element's atoms, and its marks are the means around their 10% and 90% points. Its count includes its share of the bonds, so a formally empty shell has one too.", "Energies are from the valence-band top, and states are counted down to −17 eV. A shell may have gaps between its marks, so its centre is a mean and needn't be a level. Weight in a distant band can pull a mark far out, and the centre too.", "The shares of the highest filled and the lowest empty state are means over any states that are degenerate with them. Those within 0.3 eV can differ, since a flatter band nearby can outweigh that state.", "The rest of the states lies in shells that aren't named, such as most elements' outer s, or in no orbital, as between the atoms. Most metals' empty p shells aren't projected on, so their neighbours' counts and shares take in part of that weight.", "The empty d shell of Cs isn't projected on, so the other atoms' shares take in part of that weight.", "The d shell of Y is wide enough to take in part of the neighbours' states, so its weight in the filled states can be too high.", "These states are calculated without spin–orbit coupling, which would split Cs 5p and Te 5p.", "The remaining notes are on the crystal's structure and ground state.", "The gap in r²SCAN+rVV10 is typically 20 to 30% too narrow, by our tests.", "With spin–orbit coupling a gap in r²SCAN+rVV10 is usually too narrow, so it needn't be nearer the real one than the gap without."], "values": {"filled_shells": {"Cs 5p": {"electrons_per_atom": 6.0, "centre_eV": -8.73, "lower_mark_eV": -9.0, "upper_mark_eV": -8.7}, "Y 4d": {"electrons_per_atom": 1.8, "centre_eV": null, "lower_mark_eV": null, "upper_mark_eV": -1.0}, "Te 5s": {"electrons_per_atom": 1.7, "centre_eV": -10.31, "lower_mark_eV": -10.8, "upper_mark_eV": -9.3}, "Te 5p": {"electrons_per_atom": 4.7, "centre_eV": -1.85, "lower_mark_eV": -3.2, "upper_mark_eV": -0.8}}, "shares_within_0.3_eV_of_the_valence_band_top_percent": {"Te 5p": 91, "Y 4d": 7, "the rest": 2}, "shares_within_0.3_eV_of_the_conduction_band_bottom_percent": {"Y 4d": 83, "Te 5p": 9, "Te 5s": 1, "the rest": 8}, "shares_of_the_highest_filled_state_percent": {"Te 5p": 98, "Y 4d": 1, "the rest": 1}, "shares_of_the_lowest_empty_state_percent": {"Y 4d": 79, "Te 5p": 8, "Te 5s": 1, "the rest": 12}}, "structure": {"cell": {"a": 22.449, "b": 4.38, "c": 10.722, "beta": 103.67}, "sites": [["Cs", "2a", 0, 0, 0], ["Y", "2d", 0, 0.5, 0.5], ["Y", "4i", 0.1556, 0, 0.4675], ["Y", "4i", 0.2038, 0, 0.8459], ["Te", "4i", 0.0753, 0, 0.6633], ["Te", "4i", 0.2664, 0, 0.3452], ["Te", "4i", 0.3356, 0, -0.002], ["Te", "4i", 0.4166, 0, 0.6909]], "relaxed_in": "r²SCAN+rVV10", "starting_structure": "a calculated one from the Alexandria database"}, "ground_state": {"method": "r²SCAN+rVV10", "program": "our DFT code", "energy_above_hull_meV_per_atom": 6, "magnetic_order": "none"}, "notes_on_the_results": {"notes": ["Part of Y 4d lies far down, among the s bands, which pull its lower mark down to −8.7 eV, and can pull its centre too, which comes out at −2.49 eV, so neither is given as a value.", "The highest energy at which Cs 5p holds most of the states is −8.56 eV, and the next band begins 4.65 eV above that."]}, "run_times": {"this_property": ["Our DFT code, r²SCAN+rVV10 single point with density of states (14 atoms, 108 k-points, 1,014-point k-mesh for the density of states): 2.0 min on 16 vCPUs (Intel Xeon)."]}}